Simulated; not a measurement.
{"material": "amorphous P₁₃Se₈₇", "nominal_atomic_percent": {"P": 13.0, "Se": 87.0}, "how_its_cells_were_made": "A learned potential (a NEP) cooled 6 melts of about 100 atoms (starting temperature 1200 K) at 0.7 K/ps, under 0.3 GPa, and another, PET-MAD, annealed them. VASP, in r²SCAN+rVV10 without spin, then relaxed each glass's atoms and volume at 0 K. The melts were cooled under a load, which was chosen to bring six trial glasses near their measured densities. So fast a quench leaves more disorder than a real glass has, and the composition may really crystallise or unmix.", "cell": "Number 3 of 6. One cell's values scatter about the glass's.", "atoms_in_the_cell": {"P": 14, "Se": 90}, "structure": {"method": "A learned potential's quench, last relaxed in r²SCAN+rVV10 by our DFT code.", "cubic_cell_side_angstrom": 14.619, "positions_angstrom": {"P": [[2.65, 10.69, 0.58], [6.62, 4.49, 13.26], [3.15, 7.98, 1.75], [4.04, 2.2, 13.15], [9.11, 0.81, 7.45], [13.49, 8.38, 4.87], [14.22, 9.67, 7.97], [10.35, 14.41, 9.1], [6.99, 3.48, 7.43], [7.56, 7.42, 7.36], [1.92, 2.16, 1.12], [4.05, 2.36, 3.7], [3.95, 13.82, 13.54], [8.52, 5.76, 2.42]], "Se": [[12.41, 6.47, 4.01], [8.35, 9.54, 14.36], [10.51, 2.56, 6.97], [11.92, 0.14, 4.98], [1.22, 12.36, 9.02], [7.28, 13.27, 4.33], [8.27, 14.27, 2.46], [13.77, 13.64, 4.26], [2.37, 8.21, 12.31], [8.73, 7.91, 3.16], [14.47, 2.14, 1.92], [4.74, 0.65, 2.35], [4.97, 13.9, 11.47], [11.24, 6.18, 11.84], [13.0, 4.94, 5.66], [4.39, 9.2, 0.25], [3.46, 11.31, 5.63], [13.8, 4.31, 1.08], [1.86, 6.56, 0.44], [13.64, 14.53, 13.52], [7.02, 6.58, 14.04], [8.08, 7.6, 9.65], [11.85, 8.48, 11.4], [9.19, 6.04, 0.18], [7.92, 10.63, 12.35], [10.3, 1.15, 13.87], [10.17, 4.62, 3.36], [0.48, 14.44, 11.76], [14.12, 12.61, 10.56], [5.56, 12.94, 0.13], [11.45, 1.44, 3.06], [4.88, 5.49, 6.16], [0.27, 13.21, 6.98], [10.86, 8.51, 2.19], [5.29, 7.28, 7.68], [12.11, 9.82, 3.67], [3.86, 13.66, 5.97], [14.43, 7.46, 1.18], [11.51, 1.11, 10.32], [11.57, 4.04, 0.54], [10.2, 12.62, 14.48], [3.45, 6.29, 4.54], [3.98, 1.5, 11.0], [9.32, 10.22, 5.5], [2.45, 5.95, 9.55], [8.05, 1.31, 13.34], [13.94, 1.34, 8.62], [6.57, 1.9, 5.8], [9.15, 1.77, 3.24], [4.83, 6.7, 2.6], [6.69, 5.74, 10.17], [8.68, 11.44, 1.16], [11.84, 9.21, 13.6], [1.42, 6.62, 7.55], [3.62, 11.96, 2.2], [7.06, 2.91, 0.19], [7.57, 1.82, 8.86], [6.2, 3.16, 3.83], [1.78, 2.57, 13.51], [4.42, 4.54, 12.85], [7.82, 4.04, 11.39], [11.29, 12.83, 8.0], [12.04, 12.93, 1.39], [13.54, 4.96, 9.2], [8.96, 4.41, 6.89], [2.35, 12.06, 13.44], [1.94, 11.32, 3.91], [2.82, 9.74, 10.55], [2.53, 0.01, 1.76], [14.02, 9.39, 14.48], [0.93, 6.71, 11.19], [11.25, 5.27, 9.72], [1.39, 1.61, 7.37], [14.31, 3.01, 10.24], [12.67, 8.29, 7.01], [1.65, 8.9, 7.13], [0.6, 4.37, 5.02], [4.27, 13.58, 8.25], [6.57, 13.0, 7.65], [7.75, 11.97, 9.35], [5.6, 11.02, 12.26], [9.12, 12.55, 5.75], [5.11, 9.56, 10.36], [11.41, 3.04, 12.97], [8.79, 13.69, 10.6], [0.61, 2.04, 5.2], [7.29, 9.55, 6.64], [13.67, 11.22, 6.38], [14.01, 12.51, 0.23], [3.26, 3.75, 1.95]]}}, "density": {"method": "The volume that VASP's r²SCAN+rVV10 gave after the learned potential's quench.", "known_error": "It was about 4% under the measured density in 32 chalcogenide glasses and films.", "g_per_cm3": 4.01}, "thermal_conductivity": {"method": "Calculated by the harmonic theory of Allen and Feldman, in r²SCAN+rVV10 without spin, by our plane-wave PAW DFT code. That relaxed the cell's atoms again at its volume, to 0.003 eV/Å, and found its force constants by perturbation theory, at 300 eV and Γ. They were interpolated to 4×4×4 wavevectors. The long-ranged forces of the Born charges are left out in this cell, where the filled and empty levels at that k-point, which may be a defect's, lie within 0.5 eV, and the levels there are smeared by 0.05 eV. A mode's diffusivity sums its couplings to the others by the heat flux, and we gave that sum's delta function a Gaussian's standard deviation of 0.35 meV, which is four spacings of the lower half of the modes. The modes have Bose–Einstein statistics, and the structure is frozen at every temperature. Anharmonicity, the long free paths of sound waves, any electrons' heat and a film's interfaces are left out.", "known_error": "It usually reads low, and it failed its check on changes. For about 35 chalcogenide glasses and films at room temperature, it gave a median of about 0.75 of the measured value, and 0.6 to 1.15 for eight in ten. Most bulk selenides read about 0.7, as did Ge₂Sb₂Te₅, the best-measured film, while one laboratory's films and two Te-rich glasses mostly read high. It followed the changes among bulk Ge–Ga–Se glasses, but among like tellurides it did worse than assuming none. Other temperatures are unchecked, and many such glasses soften or crystallise below 600 K.", "cautions": ["Some of these results are doubtful; see the notes after them."], "at_300_k_w_per_m_k": 0.144, "along_x_y_and_z_at_300_k_w_per_m_k": [0.125, 0.152, 0.156], "by_temperature_w_per_m_k": {"100 K": 0.135, "150 K": 0.141, "200 K": 0.143, "250 K": 0.144, "300 K": 0.144, "400 K": 0.145, "500 K": 0.145, "600 K": 0.146}, "notes_on_the_results": {"cautions": ["In this cell, some interpolated modes away from Γ are imaginary, and are left out."]}}, "run_times": ["r²SCAN+rVV10 relaxation, perturbation theory and Allen–Feldman sums in our DFT code (104 atoms): 1,294 s on 16 vCPUs (AMD EPYC)."]}